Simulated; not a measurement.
{"formula": "La3MgO", "space_group": "Pm-3m", "property": "Bader charges", "method": {"name": "r²SCAN+rVV10, with Bader's analysis of the density", "program": "our DFT code", "known_error": "In our tests on over 100 crystals, our DFT code's and VASP's mean charges of an element differed by 0.01 e in the median, and by about 0.3 e at most, in perchlorates, where our DFT code's match a calculation with all the electrons."}, "notes": ["A Bader charge is not an oxidation state: in a salt it's usually smaller, and in an alloy it also counts how the atoms share the space.", "Our own script averages the atoms' charges, and gives any maximum of the density on a bond between two like atoms of a non-metal or metalloid to those atoms.", "Electrons between the atoms, as in an electride, count as an atom's unless the density has a maximum there."], "structure": {"cell": {"a": 5.1}, "sites": [["La", "3c", 0, 0.5, 0.5], ["Mg", "1a", 0, 0, 0], ["O", "1b", 0.5, 0.5, 0.5]], "relaxed_in": "r²SCAN+rVV10", "starting_structure": "a calculated one from the Alexandria database"}, "values": {"mean_charges_e": {"La": 0.71, "Mg": -0.64, "O": -1.48}, "mean_basin_volumes_Å3": {"La": 30.1, "Mg": 29.8, "O": 12.6}}, "ground_state": {"method": "r²SCAN+rVV10", "program": "our DFT code", "energy_above_hull_meV_per_atom": 0, "magnetic_order": "none"}, "run_times": {"this_property": ["Our DFT code, r²SCAN+rVV10 single point with Bader charges (5 atoms, 686 k-points): 11 s on 4 vCPUs (AMD EPYC)."]}}